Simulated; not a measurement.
{"formula": "Ba2Pt3AuSn4", "space_group": "P-4m2", "property": "orbital make-up of the electronic states", "method": {"name": "r²SCAN, with Löwdin's projections of the states", "program": "our DFT code", "known_error": "In our tests on 61 crystals, our DFT code and VASP agreed within 0.05 eV on a centre and 1 point on a share nine times in ten, but another choice of orbitals often changes a share by 10 to 60% of itself, and typically moves a centre by 0.1 eV, or by 0.3 for an early metal's d and 0.7 for a metal's p."}, "notes": ["Our DFT code projects the states on free atoms' orbitals, made orthogonal by Löwdin's method, and our own script averages over energy, so counts and shares are approximate.", "A shell's centre is the mean energy of the middle 80% of its filled states, over all its element's atoms, and its marks are the means around their 10% and 90% points. Its count includes its share of the bonds, so a formally empty shell has one too.", "Energies are from the Fermi level, and states are counted down to −12 eV, or −17 for Ba 5p, Sn 5s and Sn 5p. A shell may have gaps between its marks, so its centre is a mean and needn't be a level. Weight in a distant band can pull a mark far out, and the centre too.", "Densities of states are of both spins, and are converged to about 5%, except beside narrow peaks and in dips. Those at the Fermi level are averaged over about 0.1 eV, so beside a steep edge they take in its tail.", "The rest of the states lies in shells that aren't named, such as most elements' outer s, or in no orbital, as between the atoms. Most metals' empty p shells aren't projected on, so their neighbours' counts and shares take in part of that weight.", "The empty d shell of Ba is projected on for the shares, and not for the counts.", "The d shell of Ba is wide enough to take in part of the neighbours' states, so its weight at the Fermi level can be too high."], "values": {"filled_shells": {"Ba 5p": {"electrons_per_atom": 6.0, "centre_eV": -13.46, "lower_mark_eV": -13.6, "upper_mark_eV": -12.6}, "Pt 5d": {"electrons_per_atom": 9.2, "centre_eV": -3.22, "lower_mark_eV": -4.6, "upper_mark_eV": -1.8}, "Au 5d": {"electrons_per_atom": 9.7, "centre_eV": -4.95, "lower_mark_eV": -5.8, "upper_mark_eV": -3.6}, "Sn 5s": {"electrons_per_atom": 1.6, "centre_eV": -7.49, "lower_mark_eV": -9.3, "upper_mark_eV": -2.0}, "Sn 5p": {"electrons_per_atom": 2.9, "centre_eV": -3.02, "lower_mark_eV": -6.4, "upper_mark_eV": -0.4}}, "states_at_the_fermi_level_per_eV_per_atom": 0.49, "mean_states_per_eV_per_atom_in_ranges_from_the_fermi_level": {"−1.5 to 0 eV": 0.52, "−0.3 to 0 eV": 0.49, "0 to 0.3 eV": 0.47, "0 to 1.5 eV": 0.4}, "shares_at_the_fermi_level_percent": {"Sn 5p": 45, "Ba 5d": 22, "Pt 5d": 17, "Sn 5s": 4, "Au 5d": 2, "the rest": 9}, "states_at_the_fermi_level_per_eV_per_atom_of_its_element": {"Ba 5d": 0.54, "Pt 5d": 0.27, "Au 5d": 0.12, "Sn 5s": 0.046, "Sn 5p": 0.55}}, "structure": {"cell": {"a": 4.822, "c": 10.621}, "sites": [["Ba", "2g", 0, 0.5, 0.2467], ["Pt", "1a", 0, 0, 0], ["Pt", "2g", 0, 0.5, 0.6205], ["Au", "1b", 0.5, 0.5, 0], ["Sn", "1c", 0.5, 0.5, 0.5], ["Sn", "1d", 0, 0, 0.5], ["Sn", "2g", 0, 0.5, 0.8748]], "relaxed_in": "r²SCAN", "starting_structure": "a calculated one from the Alexandria database"}, "ground_state": {"method": "r²SCAN", "program": "our DFT code", "energy_above_hull_meV_per_atom": 15, "magnetic_order": "none"}, "notes_on_the_results": {"notes": ["Within 1.5 eV of the Fermi level the density of states, per eV and atom and averaged over about 0.1 eV, is highest (0.56) at −1.10 eV. Within 1.5 eV of the Fermi level it is lowest (0.24) at the upper end of that range.", "These states are calculated without spin–orbit coupling, which would split Au 5d, Ba 5p, Pt 5d and Sn 5p."]}, "run_times": {"this_property": ["Our DFT code, r²SCAN single point with density of states, 2 runs (10 atoms, 256 k-points, 1,372-point k-mesh for the density of states): 46 s each on 16 vCPUs (AMD EPYC).", "Of these, the runs added for the analysis of the shells (methods run: r²SCAN) used 12 vCPU-minutes.", "Of these, the runs added for the analysis of the Fermi level (methods run: r²SCAN) used 12 vCPU-minutes.", "A calculation may also rest on runs that weren't added for it."]}}